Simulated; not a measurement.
{"formula": "MgCrV(PO4)2F2", "space_group": "P-1", "property": "magnetic ordering temperature, exchange couplings and magnons", "method": {"name": "r²SCAN+U (U = 1 eV on Cr and 1 eV on V) fit to collinear orders' energies, with a classical Monte Carlo", "program": "The DFT code and UppASD 6.0.2", "known_error": "On oxides and fluorides with a U it was mostly too low, and came within a quarter of the measured ordering temperature for 7 of 9 in our first test but only 1 of 11 in a second, where it gave 0.1 to 2 times the measured one, and it was far too high for a ferromagnetic iodide."}, "notes": ["The couplings are from the energies of collinear orders, with the relaxed crystal held. 27 runs were made, in cells of up to 30 atoms. The k-meshes have 30 to 60 points.", "The magnons are from linear spin-wave theory without anisotropy.", "The Curie–Weiss temperature is much rougher than an ordering temperature, and can have the wrong sign where couplings compete.", "A coupling's neighbours are the number of such pairs that an atom of its first site has, on average.", "With a U the couplings and magnons may still be too strong. Classical spins order too low, which can hide that in the temperature.", "The remaining notes are on the crystal's structure and ground state.", "In our tests on oxides, the gap in r²SCAN with a U missed measured ones by 0.5 eV on average, and was about as often too wide as too narrow.", "r²SCAN+U can choose the wrong magnetic order, or give one to a crystal that really has none."], "caution": "Some of these results are doubtful; see the notes after them.", "values": {"neel_temperature_K": 13, "mean_field_temperature_K": 20, "curie_weiss_temperature_K": 12, "model_keeps_the_order": true, "magnon_bandwidth_meV": 8.1, "fastest_magnon_speed_km_per_s": 0.75, "slowest_magnon_speed_km_per_s": 0.33, "mean_spins_with_what_they_induce_μB": {"Cr": 3.0, "V": 2.0}, "chief_couplings": [{"pair": "Cr–V", "distance_Å": 3.69, "neighbours": 2, "spins": "parallel", "J_meV": 1.52}, {"pair": "Cr–V", "distance_Å": 5.13, "neighbours": 2, "spins": "opposed", "J_meV": 0.09}, {"pair": "Cr–V", "distance_Å": 5.33, "neighbours": 2, "spins": "parallel", "J_meV": 0.79}, {"pair": "Cr–V", "distance_Å": 6.28, "neighbours": 2, "spins": "opposed", "J_meV": -0.03}, {"pair": "Cr–Cr", "distance_Å": 5.09, "neighbours": 2, "spins": "opposed", "J_meV": -0.81}, {"pair": "Cr–Cr", "distance_Å": 5.38, "neighbours": 2, "spins": "parallel", "J_meV": -0.15}, {"pair": "Cr–Cr", "distance_Å": 7.38, "neighbours": 2, "spins": "parallel", "J_meV": 0.02}, {"pair": "V–V", "distance_Å": 5.09, "neighbours": 2, "spins": "opposed", "J_meV": -0.01}, {"pair": "V–V", "distance_Å": 5.38, "neighbours": 2, "spins": "parallel", "J_meV": -0.01}, {"pair": "V–V", "distance_Å": 7.28, "neighbours": 2, "spins": "opposed", "J_meV": 0.01}, {"pair": "V–V", "distance_Å": 7.35, "neighbours": 2, "spins": "opposed", "J_meV": 0.01}, {"pair": "V–V", "distance_Å": 7.38, "neighbours": 2, "spins": "parallel", "J_meV": 0.04}]}, "structure": {"cell": {"a": 5.087, "b": 5.384, "c": 7.277, "alpha": 110.87, "beta": 108.65, "gamma": 91.8}, "sites": [["Mg", "1a", 0, 0, 0], ["Cr", "1c", 0, 0.5, 0], ["V", "1f", 0.5, 0, 0.5], ["P", "2i", 0.3834, 0.6038, 0.7453], ["O", "2i", 0.1791, 0.6812, 0.8688], ["O", "2i", 0.3095, 0.3103, 0.0897], ["O", "2i", 0.3231, 0.3014, 0.6261], ["O", "2i", 0.3466, 0.769, 0.6112], ["F", "2i", 0.1443, 0.8538, 0.2311]], "relaxed_in": "r²SCAN+U (U = 1 eV on Cr and 1 eV on V)", "starting_structure": "a calculated one from the Materials Project"}, "ground_state": {"method": "r²SCAN+U", "program": "dft", "energy_above_hull_meV_per_atom": 39, "magnetic_order": "antiferromagnetic"}, "notes_on_the_results": {"notes": ["They are fitted to E = −Σ J e·e over pairs of unit vectors, so a positive J favours parallel spins. There are 16 couplings, out to 7.4 Å, which take in those of longer bonds. Of the couplings, 4 are too small to tell from none, and taken as none. The fit has no separate term for one bond within that reach, at 7.26 Å, so its coupling is either missing or taken in by others. The fit misses the energies by 0.00 meV per spin, where those energies span 5.4 meV per spin.", "All of one atom's couplings add up to: Cr +5.85, V +4.53 meV. In such a sum each counts as positive where it favours this order. In the model, parallel spins lie 0.68 meV per spin above this order, with the structure held.", "In the model this order is stable against every small turn, so no spiral, canting or other order lies lower.", "With the same couplings, quantum spins that all had one S would have mean-field and Curie–Weiss temperatures (S + 1)/S times as large as these classical ones. But the model's moments differ in size, and if the real spins do too, no such factor holds."]}, "run_times": {"this_property": ["r²SCAN+U single point, 27 runs (spin-polarised): from 9 s (15 atoms, 60 k-points) to 24 s (30 atoms, 36 k-points) on 16 vCPUs (AMD EPYC), summing to 7.5 min.", "UppASD, classical Heisenberg Monte Carlo temperature scan with the model's ground state and spin waves (4 spins and 32 couplings per cell, supercells of some thousands of spins): 16 s on 16 vCPUs (Intel Xeon).", "Together these used 2.1 vCPU-hours."]}}